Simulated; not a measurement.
{"formula": "Rb2Na2OsO6", "space_group": "C2/m", "property": "effective masses", "method": {"name": "r²SCAN without spin–orbit coupling or phonons, as the bare bands' conductivity masses, averaged over each edge's carriers at 300 K", "program": "The DFT code and BoltzTraP2 26.3.1"}, "notes": ["A carrier's mass is the harmonic mean over directions.", "The distance to the next band is the least at one k-point, among the states within 0.1 eV of the edge.", "A density-of-states mass gives the effective density of states at 300 K, and can lie under the conductivity mass where a band isn't parabolic.", "Spin–orbit coupling on its heavy atoms can change the masses markedly.", "Values are capped at 50 mₑ. A heavier mass is only rough, and the interpolation's noise can make it far too light.", "Coordinates of k are in the reciprocal axes of the conventional cell.", "The remaining notes are on the crystal's structure and ground state.", "The gap in r²SCAN is typically 20 to 30% too narrow, by our tests."], "caution": "Some of these results are doubtful; see the notes after them.", "values": {"electron_mass_mₑ": 1.8, "electron_masses_by_direction_mₑ": {"along a": 1.4, "along b": 1.6, "normal to the ab plane": 2.8}, "electron_density_of_states_mass_mₑ": 2.1, "effective_density_of_conduction_states_at_300_K_per_cm3": 7.8e+19, "conduction_bottom_at": "zone-boundary point k = (0, 1, 0)", "distance_to_the_next_conduction_band_eV": 0.3, "hole_mass_mₑ": 16, "hole_masses_by_direction_mₑ": {"along b": 8.7, "at 11° from the normal to the bc plane": 20, "at 11° from c": "over 50"}, "hole_density_of_states_mass_mₑ": 13, "effective_density_of_valence_states_at_300_K_per_cm3": 1.1e+21, "valence_top_at": "zone-boundary point k = (0, 1, 0)", "distance_to_the_next_valence_band_eV": 0.05}, "structure": {"cell": {"a": 5.923, "b": 9.668, "c": 6.625, "beta": 109.32}, "sites": [["Rb", "4g", 0, 0.1803, 0], ["Na", "4h", 0, 0.3396, 0.5], ["Os", "2c", 0, 0, 0.5], ["O", "4i", 0.1984, 0, 0.3326], ["O", "8j", 0.1897, 0.1361, 0.6716]], "relaxed_in": "r²SCAN", "starting_structure": "a calculated one from the Alexandria database"}, "ground_state": {"method": "r²SCAN", "program": "dft", "energy_above_hull_meV_per_atom": 32, "magnetic_order": "none"}, "notes_on_the_results": {"notes": ["Holes, whose edge lies at the zone-boundary point k = (0, 1, 0): 8.65 mₑ along b, 19.7 at 11° from the normal to the bc plane and 51 at 11° from c, with a harmonic mean of 16.1. Their density-of-states mass, with all bands and valleys, is 12.6 mₑ. At the edge's own wavevector, the next band lies 0.15 eV lower. Among the states within 0.1 eV of the edge, that vertical distance falls to about 0.05 eV."], "on_the_method": {"known_error": "We have no test on bands as narrow as its holes', whose masses depend strongly on the functional, and whose real carriers often hop as small polarons."}}, "run_times": {"this_property": ["r²SCAN single point with band energies (11 atoms, 63 k-points, bands at 88 k-points): 21 s on 4 vCPUs (Intel Xeon).", "r²SCAN single point with band energies, 4 runs (11 atoms, 63 k-points): from 15 s (bands at 293 k-points) to 27 s (bands at 225 k-points) on 16 vCPUs (Intel Xeon), summing to 74 s.", "BoltzTraP2, band interpolation and Boltzmann transport (11 atoms, 6 bands, 574 irreducible k-points): 7 s on 4 vCPUs (Intel Xeon).", "Together these used 22 vCPU-minutes."]}}